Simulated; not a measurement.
{"material": "I4₁/amd YSi₂(001) on I4₁md NbAs(001)", "family": "joints between two conductors", "design": {"substrate": "NbAs", "film": "YSi2", "fit": 1}, "method": "One abrupt interface between two stoichiometric slabs in vacuum, at 0 K, with the film strained to the substrate. Indices are on the axes of each space group's standard setting. Each crystal was relaxed beforehand in r²SCAN+rVV10 in VASP. The learned potential PET-MAD ranked its faces and endings, and with D3 chose the arrangement, and but for magnetic metals and some other magnets set the film's thinning and inner displacements and each slab's far face, which DFT holds as they are. On earlier builds of our DFT code (PAW, 480 eV, dipole correction), r²SCAN+rVV10 first relaxed up to 6 Å on each side of the interface, and the same atoms of each slab alone, for up to three pairs of endings. The reported pair is the one that then had the highest work of separation less the cost of its two cuts, which is the potential's less what the bare slabs gain in DFT. The (001) of NbAs is cut with its metal outermost. Wherever its bare slab's outer plane isn't yet wholly of As, the method starts that slab again with its outer bilayer slid and turned over, so that each Nb lies over an atom of As in the next bilayer, and each As over one of Nb. The film is then joined to the substrate again. PET-MAD, with D3, tries 48 placings of the two relaxed slabs as rigid bodies, and r²SCAN+rVV10 relaxes the best. That cell ends 0.75 J/m² above the first, so the first is reported. In the reported joined cell, NbAs's outer plane is still wholly of Nb. The other bare slab is the search's own, and may not be its lowest.", "check_against_measurements": {"summary": "The works were compared with published values for 30 pairs. The 6 pairs of solid elements, whose values rest on estimated surface energies, were 0.27 J/m² off (root mean square), but the 24 of a metal on a carbide, nitride or boride, mostly measured as liquid drops and then raised by 28% (the median by which the solid metals' calculated surface energies exceed their liquids' measured surface tensions), were 1.3 J/m² too high on average, and their differences hardly beat predicting none (1.15 against 1.26 J/m²). The work functions of 41 faces, nearly all of elements, were 0.31 eV off, and 0.11 eV too low on average. Works between other compounds, and the distance, are unchecked. About a fifth of the library was added after this comparison: most of its magnets, ordered alloys and semimetals, every crystal of over 24 atoms, and those with Pr, Nd or a noble gas.", "properties": {"work of separation": {"bar": "missed, with an error in a change of 1.18 J/m², against a bar of 0.45 and 1.44 for predicting no change", "least_change_taken_as_resolved": "1.45 J/m²"}, "contact potential": {"bar": "missed, with an error in a change of 0.41 eV, against a bar of 0.30 and 0.82 for predicting no change", "least_change_taken_as_resolved": "0.45 eV"}}}, "warnings": ["Nothing tests how far the two crystals would react in time, or whether this interface could be grown. Other faces, endings or oxygen contents can give very different values."], "caution": "Some of these results are doubtful; see the notes after them.", "substrate": {"formula": "NbAs", "space_group": "I4_1md", "lattice_lengths_A": [3.454, 3.454, 11.718], "face": "(001)", "cells_in_the_ending": 1, "outer_planes_before_relaxing": "Nb, As at 1.0 Å, Nb at 2.9 Å", "on_the_relaxed_bare_face": "each element's outermost atom lies at a depth of 0.0 Å for As and 1.0 Å for Nb", "bare_work_function_eV": 4.43}, "film": {"formula": "YSi2", "space_group": "I4_1/amd", "lattice_lengths_A": [3.953, 3.953, 14.593], "face": "(001)", "cells_in_the_ending": 1, "outer_planes_before_relaxing": "Si, Y at 1.2 Å, Si at 2.4 Å", "on_the_relaxed_bare_face": "each element's outermost atom lies at a depth of 0.0 Å for Si and 1.1 Å for Y", "note": "The lattice lengths are the unstrained crystal's, and the bare levels the strained film's.", "bare_work_function_eV": 4.52}, "fit": "4 cells of YSi₂(001) on 5 of NbAs(001), with [100] along [2-10], in 59.6 Å² and 88 atoms; the film is strained by −2.3% and −2.3% in the plane and +3.1% along its normal", "values": {"work_of_separation_J_per_m2": 1.74, "shortest_distance_across_A": 2.47, "contact_potential_eV": 0.09}, "standard_errors": {}, "definitions": {"work_of_separation_J_per_m2": "The energy to part the interface into two relaxed slabs, with the film still strained.", "shortest_distance_across_A": "The shortest distance between an atom of the substrate and one of the film.", "contact_potential_eV": "The film's work function less the substrate's, on the bare faces that join."}, "search": ["the learned potential PET-MAD, with D3's dispersion, relaxed 32 placings, and has a work of separation of 3.72 J/m² for this one, against its own bare slabs", "NbAs ends, before relaxing and in one cell of its face, in Nb, As at 1.0 Å, Nb at 2.9 Å", "YSi₂ ends, before relaxing and in one cell of its face, in Si, Y at 1.2 Å, Si at 2.4 Å"], "other_endings": [], "bonding": "shortest distance across 2.47 Å (Si–Nb, the film's atom first); contacts within 1.17 times their covalent radii and 0.7 Å of both atoms' shortest: Si–Nb 20.1 per nm² at 2.47–3.17 Å, Si–As 3.4 per nm² at 2.64 Å, Y–As 1.7 per nm² at 3.55 Å", "structure": {"cell_A": [[3.454, 6.907, 0.0], [-6.907, 3.454, 0.0], [0.0, 0.0, 38.4]], "symbols": "As Nb As Nb As Nb As Nb As Nb As Nb As Nb As Nb As Nb As Nb As Nb As Nb As Nb As Nb As Nb As Nb As Nb As Nb As Nb As Nb Si Y Si Si Y Si Si Y Si Si Y Si Si Y Si Si Y Si Si Y Si Si Y Si Si Y Si Si Y Si Si Y Si Si Y Si Si Y Si Si Y Si Si Y Si Si Y Si", "substrate_atoms": 40, "positions_from_the_learned_potential_A": [[-1.73, 5.17, 6.79], [-3.45, 3.45, 7.71], [-3.45, 5.17, 9.71], [-1.73, 3.45, 10.69], [-3.45, 3.45, 12.65], [-1.73, 5.18, 13.61], [-1.79, 6.91, 15.58], [0.05, 5.28, 16.38], [-1.73, 8.63, 6.79], [-3.45, 6.9, 7.71], [-3.45, 8.63, 9.71], [-1.73, 6.9, 10.69], [-3.45, 6.89, 12.63], [-1.74, 8.62, 13.6], [-5.26, 3.43, 15.48], [0.02, 8.62, 16.41], [-5.18, 5.17, 6.79], [-3.45, 10.35, 7.71], [0.0, 1.72, 9.71], [-5.18, 3.45, 10.69], [-3.45, 10.36, 12.62], [-5.19, 5.19, 13.58], [-5.16, 6.91, 15.52], [-3.52, 5.08, 16.44], [1.72, 5.17, 6.79], [0.0, 3.45, 7.71], [0.0, 5.17, 9.71], [-5.18, 6.9, 10.69], [-0.0, 3.47, 12.64], [1.74, 5.17, 13.58], [1.82, 6.92, 15.47], [-3.47, 8.63, 16.62], [-1.73, 1.72, 6.79], [0.0, 6.9, 7.71], [0.0, 8.63, 9.71], [1.73, 6.9, 10.69], [0.0, 6.91, 12.65], [-1.71, 1.75, 13.6], [-1.68, 3.46, 15.58], [0.03, 1.77, 16.57], [-5.05, 6.95, 31.61], [1.0, 6.09, 30.48], [-5.05, 6.96, 29.31], [-4.18, 8.68, 28.0], [0.14, 4.37, 26.8], [-4.18, 8.69, 25.66], [1.0, 6.09, 24.34], [-5.05, 6.96, 23.1], [0.87, 6.17, 21.93], [0.03, 4.4, 20.62], [-4.16, 8.78, 19.88], [-5.04, 2.97, 18.07], [-6.78, 3.5, 31.61], [-0.73, 2.64, 30.48], [-6.78, 3.51, 29.31], [-5.9, 5.23, 28.0], [-1.59, 0.92, 26.8], [-5.91, 5.23, 25.66], [-0.73, 2.64, 24.34], [-6.78, 3.51, 23.1], [-0.84, 2.68, 21.95], [-1.76, 1.0, 20.55], [-5.9, 5.13, 19.83], [-3.74, 6.52, 18.41], [-1.6, 5.23, 31.61], [-2.46, 7.82, 30.48], [-1.6, 5.23, 29.31], [-0.72, 6.96, 28.0], [-3.32, 6.1, 26.8], [-0.73, 6.96, 25.66], [-2.45, 7.82, 24.34], [-1.59, 5.23, 23.28], [-2.34, 7.79, 21.96], [-3.21, 6.04, 20.67], [-0.83, 6.92, 19.17], [1.76, 7.43, 18.07], [-3.32, 1.77, 31.61], [-4.18, 4.37, 30.48], [-3.32, 1.78, 29.31], [-2.45, 3.5, 28.0], [-5.04, 2.64, 26.8], [-2.45, 3.51, 25.66], [-4.18, 4.37, 24.34], [-3.31, 1.77, 23.29], [-4.06, 4.28, 21.94], [-4.86, 2.56, 20.55], [-2.34, 3.52, 19.06], [0.65, 3.92, 18.32]], "relaxed_positions_A": [[-1.73, 5.17, 6.79], [-3.45, 3.45, 7.71], [-3.45, 5.17, 9.71], [-1.73, 3.45, 10.69], [-3.45, 3.45, 12.65], [-1.72, 5.18, 13.65], [-1.76, 6.89, 15.62], [0.09, 5.3, 16.46], [-1.73, 8.63, 6.79], [-3.45, 6.9, 7.71], [-3.45, 8.63, 9.71], [-1.73, 6.9, 10.69], [-3.44, 6.89, 12.64], [-1.73, 8.61, 13.61], [-5.25, 3.43, 15.49], [0.02, 8.62, 16.41], [-5.18, 5.17, 6.79], [-3.45, 10.35, 7.71], [0.0, 1.72, 9.71], [-5.18, 3.45, 10.69], [-3.45, 10.36, 12.62], [-5.18, 5.2, 13.6], [-5.16, 6.91, 15.59], [-3.53, 5.05, 16.48], [1.72, 5.17, 6.79], [0.0, 3.45, 7.71], [0.0, 5.17, 9.71], [-5.18, 6.9, 10.69], [-0.0, 3.47, 12.64], [1.74, 5.16, 13.6], [1.83, 6.92, 15.49], [-3.46, 8.65, 16.64], [-1.73, 1.72, 6.79], [0.0, 6.9, 7.71], [0.0, 8.63, 9.71], [1.73, 6.9, 10.69], [0.01, 6.9, 12.65], [-1.71, 1.75, 13.62], [-1.67, 3.47, 15.63], [0.05, 1.72, 16.63], [-5.08, 6.95, 31.76], [0.97, 6.09, 30.63], [-5.08, 6.95, 29.45], [-4.2, 8.68, 28.15], [0.11, 4.36, 26.95], [-4.21, 8.68, 25.81], [0.97, 6.09, 24.48], [-5.07, 6.95, 23.24], [0.85, 6.15, 22.01], [-0.02, 4.39, 20.67], [-4.21, 8.77, 19.94], [-5.08, 3.0, 18.09], [-6.8, 3.49, 31.76], [-0.76, 2.63, 30.63], [-6.8, 3.5, 29.45], [-5.93, 5.22, 28.15], [-1.62, 0.91, 26.95], [-5.93, 5.23, 25.81], [-0.75, 2.63, 24.48], [-6.8, 3.49, 23.29], [-0.88, 2.64, 22.05], [-1.81, 0.99, 20.59], [-5.93, 5.12, 19.94], [-3.83, 6.52, 18.44], [-1.62, 5.22, 31.76], [-2.48, 7.81, 30.63], [-1.62, 5.23, 29.45], [-0.75, 6.95, 28.15], [-3.34, 6.09, 26.95], [-0.75, 6.95, 25.81], [-2.48, 7.81, 24.48], [-1.61, 5.22, 23.37], [-2.37, 7.8, 22.04], [-3.23, 6.02, 20.7], [-0.89, 6.9, 19.23], [1.73, 7.38, 18.08], [-3.35, 1.77, 31.76], [-4.21, 4.36, 30.63], [-3.35, 1.77, 29.45], [-2.48, 3.5, 28.15], [-5.07, 2.64, 26.95], [-2.48, 3.5, 25.81], [-4.21, 4.36, 24.48], [-3.35, 1.76, 23.42], [-4.09, 4.27, 22.03], [-4.87, 2.54, 20.6], [-2.35, 3.5, 19.12], [0.63, 3.87, 18.39]], "largest_force_eV_per_A": 0.051}, "notes_on_the_results": {"warnings": ["Alone, the slab of NbAs has rearranged, moving an atom of Nb by 2.1 Å. Its bare levels are that slab's, and the work is measured against it.", "The new slab is one more start, and not a search of the face's reconstructions, and the second joined cell is one more placing. A lower joined cell would have a higher work, and could have another line-up and dipole. The comparison with measurements had each search's own bare slabs and joined cell, so it doesn't test a work that is found this way."]}, "run_times": ["structure search with the learned potential PET-MAD and D3 (88 atoms): 112 s on 16 vCPUs (AMD EPYC).", "r²SCAN+rVV10 relaxation of a slab in our DFT code, 3 runs (40 to 88 atoms): 42 to 112 s each on 16 vCPUs (AMD EPYC).", "r²SCAN+rVV10 single point of a slab in our DFT code, 3 runs (40 to 88 atoms): 39 to 152 s each on 16 vCPUs (Intel Xeon).", "r²SCAN+rVV10 single point of a slab in our DFT code, 5 runs (40 to 88 atoms): 25 to 161 s each on 8 vCPUs (AMD EPYC, Intel Xeon).", "r²SCAN+rVV10 relaxation of a slab in our DFT code, 2 runs (40 to 88 atoms): 62 to 250 s each on 8 vCPUs (AMD EPYC).", "search of a film's placings with the learned potential PET-MAD and D3 (88 atoms): 38 s on 16 vCPUs (Intel Xeon)."]}